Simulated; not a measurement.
{"formula": "Zr7Ir2Te2", "space_group": "Imm2", "property": "optical response and colour of a metal", "method": {"name": "r²SCAN", "program": "dft", "known_error": "In our tests on 21 metals, its reflectance near 633 nm missed the measured one by 4 percentage points in the median, but by 19 to 28 in copper, TiN and AuAl₂, and in an earlier test by 38 in VN."}, "notes": ["The spectrum is that of independent particles, without local fields or spin–orbit coupling. The free electrons' damping isn't calculated, but taken as 0.1 eV. The transitions between bands are smeared by 0.1 eV, and their lifetimes, which would smooth peaks and dips, are left out.", "A reflectance is a flat surface's at normal incidence, and the colour is that of its mirror reflection in daylight. They and ε are means over polarisations. The film is free-standing and has that mean ε, and the sunlight is AM1.5G. The sphere is far smaller than the wavelength, and a value for a range is a mean over photon energy.", "The lowest plasmon is taken as the first energy at which ε₁ rises through zero with an ε₂ under 2, or under 5 if that zero is sharp. The strongest peak of energy loss can lie far higher. Over 8 eV ε₁ often grazes zero, so the plasmon can be many eV wide, and another zero could have counted. Its energy hasn't been tested against measurement."], "structure": {"cell": {"a": 3.666, "b": 14.723, "c": 9.055}, "sites": [["Zr", "2a", 0, 0, 0], ["Zr", "4d", 0, 0.1323, 0.4259], ["Zr", "4d", 0, 0.3193, 0.6338], ["Zr", "4d", 0, 0.3495, 0.2645], ["Ir", "4d", 0, 0.2365, 0.9402], ["Te", "2a", 0, 0, 0.6724], ["Te", "2b", 0, 0.5, 0.7683]], "relaxed_in": "r²SCAN", "starting_structure": "a calculated one, made by putting other elements into a structure from the Materials Project or the Crystallography Open Database and relaxing it with the learned potential PET-OMat"}, "values": {"unscreened_plasma_energy_of_free_electrons_eV": 2.95, "least_unscreened_plasma_energy_over_polarisations_eV": 1.77, "polarisation_of_plasmon_and_onset": "along a", "lowest_plasmon_eV": 17.14, "interband_onset_eV": null, "reflectance_percent": {"450 nm": 47, "550 nm": 49, "633 nm": 51, "650 nm": 51}, "permittivity_at_633_nm": {"ε1": 3.3, "ε2": 19}, "interband_ε2": {"0.5 eV": 55, "0.75 eV": 39, "1 eV": 29, "1.25 eV": 29, "1.5 eV": 23, "2 eV": 19, "3 eV": 13, "5 eV": 9.9}, "colour_CIELAB": {"L*": 76, "a*": 0, "b*": 3, "C*": 3}, "sunlight_absorbed_by_an_opaque_piece_percent": 46, "daylight_through_a_10_nm_film_percent": 25, "width_of_hyperbolic_range_eV": 0.0, "absorption_of_a_small_sphere_in_water_um2_per_um3": {"400 to 700 nm": 15, "700 to 1350 nm": 5.2}, "mean_interband_ε2_from_800_to_2500_nm": 33}, "ground_state": {"method": "r²SCAN", "program": "dft", "energy_above_hull_meV_per_atom": 35, "magnetic_order": "none"}, "notes_on_the_results": {"notes": ["The free electrons' plasma energy is 2.95 eV (4.4 along a, 1.8 along b and 1.9 along c). The plasmon is given for light polarised along a, where the crystal conducts best. That polarisation's ε₁ first rises through zero at 2.00 eV, but with an ε₂ of 17 that is too damped to count as a plasmon. The lowest zero that is sharp, or has little loss, is the plasmon at 17.14 eV.", "For light polarised along a, the ε₂ of the transitions between bands is already over 1 at 0.3 eV, the lowest energy that is looked at, so no onset is given. A clear window, in which it stays under 1 just above the plasmon, is looked for only where the plasmon lies under 5 eV.", "At 633 nm, by axis, ε is −0.62 + 18i along a, 6.2 + 20i along b and 4.3 + 20i along c. Depending on the polarisation, it reflects 52% along a, 49% along b and 50% along c, a contrast of 3 points.", "The absorption of a small sphere of it in water has no strong, clear peak between 0.5 and 5 eV, but rises to 50 μm² per μm³ by 5 eV. The sphere's plasmon needs ε₁ near −3.5 and a small ε₂.", "From 0.41 eV to 2.00 eV, ε₁ is negative for one polarisation and positive for another, and that is the widest of several such stretches. But to count as hyperbolic it has to be larger in size than ε₂ in both, and no such range is 0.05 eV wide. Within that stretch it comes nearest at 0.93 eV, where ε is −14 + 34i along a, 11 + 26i along b and 8.6 + 35i along c."]}, "run_times": {"this_property": ["r²SCAN single point with independent-particle optics (11 atoms, 288 k-points, 144-point k-mesh for the optics, 192 bands, k·p interpolation between the k-points): 2.7 min on 4 vCPUs (AMD EPYC)."]}}